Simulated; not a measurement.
{"formula": "YAgW2O8", "space_group": "P-1", "property": "refractive index and optical absorption", "method": {"name": "r²SCAN by independent particles, moved to HSE06's gap, without excitons, local fields, phonons or spin–orbit coupling", "program": "dft", "known_error": "In our tests on 54 crystals with direct gaps over 1.2 eV, it missed the refractive index measured below the gap by 3% on average, while Abbe numbers were about a quarter too high, and absorption near the edge was often only half the measured."}, "notes": ["If p, d or f levels of W form a band edge, spin–orbit coupling mixes them, which can brighten a weak or forbidden transition, though not one that parity forbids, and can shrink the spread between polarisations.", "The onsets share the error of HSE06's gap. In our tests on 25 oxides of early transition metals to which it gave 2 to 4 eV, HSE06 missed the measured gap, mostly an edge of absorption, by 0.4 eV on average, and was usually too wide.", "Coordinates of k are in the reciprocal axes of the conventional cell.", "The remaining notes are on the crystal's structure and ground state.", "r²SCAN puts Cu's and Ag's filled d levels too high, so such a compound's gap is typically 0.8 to 1.5 eV too narrow, and can close."], "values": {"refractive_index_at_long_wavelengths": 2.18, "electronic_permittivity": 4.75, "refractive_index_at_589_nm": 2.26, "refractive_index_at_589_nm_by_polarisation": {"at 17° from b": 2.15, "at 13° from a": 2.24, "nearly perpendicular to the ab plane": 2.38}, "birefringence_at_long_wavelengths": 0.194, "birefringence_at_589_nm": 0.229, "abbe_number": 20, "onset_of_direct_absorption_at_1_per_μm_eV": 3.37, "onset_above_band_gap_eV": 0.37, "onset_of_direct_absorption_at_10_per_μm_eV": 3.86, "direct_absorption_at_589_nm_per_μm": 0, "efficiency_of_an_ideal_solar_cell_0.5_μm_thick_by_direct_absorption_percent": 1.6}, "structure": {"cell": {"a": 5.199, "b": 5.708, "c": 6.3, "alpha": 63.64, "beta": 68.54, "gamma": 87.55}, "sites": [["Ag", "1a", 0, 0, 0], ["Y", "1e", 0.5, 0.5, 0], ["W", "2i", 0.2609, 0.8208, 0.481], ["O", "2i", 0.1303, 0.1916, 0.3137], ["O", "2i", 0.2482, 0.7138, 0.2614], ["O", "2i", 0.2894, 0.5221, 0.7315], ["O", "2i", 0.3881, -0.0309, 0.7196]], "relaxed_in": "r²SCAN", "starting_structure": "a calculated one from the Materials Project"}, "ground_state": {"method": "r²SCAN", "program": "dft", "energy_above_hull_meV_per_atom": 51, "magnetic_order": "none"}, "notes_on_the_results": {"notes": ["Every transition is moved up by 1.08 eV, which makes the least direct gap 3.36 eV, as in HSE06. The band gap in HSE06 is 3.00 eV, and without phonons nothing is absorbed between the two.", "The transition across r²SCAN's least direct gap, at the zone-boundary point k = (0, 0.5, 0.5), is weak: its Kane energy 2|p|²/m is 0.13 eV, as a mean over polarisations. The first transition at that point whose mean Kane energy is 1 eV or more lies 2.91 eV higher.", "Some polarisation reaches 1 per μm at 3.36 eV, and at 3.62 eV all of them do, a spread of 0.26 eV. The first polarisation lies at 15° from c and the last at 38° from b, 85° apart.", "Up to 10 eV, the mean ε₂, smoothed by 0.1 eV, has peaks of 3.1 at 4.6 eV and 6.4 at 6.5 eV.", "Sunlight (AM1.5G) offers 1.9 mA/cm² above the band gap of 3.00 eV, of which a film 500 nm thick on a mirror, with no reflection at its front, absorbs 0.6 by direct transitions. With only the radiative loss of a perfect absorber with that gap, a film's efficiency would be 1.6%. With so indirect a gap a real film also absorbs with a phonon's help, as silicon does, and could be far more efficient.", "The remaining notes are on the crystal's structure and ground state.", "The crystal lies 51 meV per atom above another structure of this formula, one from the Materials Project in space group C2/m."]}, "run_times": {"this_property": ["HSE06 single point (12 atoms, 64 k-points): 12 s on 16 vCPUs (AMD EPYC).", "r²SCAN single point with independent-particle optics (12 atoms, 120 k-points, 60-point k-mesh for the optics, 103 bands, k·p interpolation between the k-points): 57 s on 4 vCPUs (AMD EPYC).", "r²SCAN single point with independent-particle optics (12 atoms, 120 k-points, 1 k-point for the optics, 33 empty bands): 19 s on 4 vCPUs (AMD EPYC).", "Together these used 8.3 vCPU-minutes."]}}